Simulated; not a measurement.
{"step": "AlI* + H* → Al* + HI*", "face": "NiAl(100)", "about": "Part of a network of reactions for the thermal atomic layer deposition of NiAl on itself. The slab was cut from the crystal at rev-vdW-DF2's lattice (a = 2.881 Å), and is 8.6 Å thick, with its lowest 57% of atoms held and Al outermost. In rev-vdW-DF2 its surface energy is 26% above that of the lowest face that was tried, (110), at chemical potentials midway between those of the film's equilibria with its two neighbouring solids. In rev-vdW-DF2's tests of this slab with Cl, CO and an adatom, a finer k-mesh than the energies' moved an energy of adsorption by up to 0.02 eV (1.4%), a wider cell (where the site was the same) by 0.007 eV (0.4%), and more held layers by 0.03 eV (1.9%), where the percentages are of those energies' mean size.", "method": "Plane-wave PAW DFT in our DFT code. rev-vdW-DF2 made the structures and vibrations, from starts that learned potentials proposed, and r²SCAN+rVV10, optB88-vdW and RPBE are single points on those structures. optB88-vdW is close kin to rev-vdW-DF2, so their agreement shows little, and RPBE has no dispersion, so it binds large fragments too weakly. A star marks what is adsorbed. Each fragment is alone in its cell on a clean face, where a film that grows is crowded and rough. Energies are electronic, with no zero-point energy unless they say so. The slab is Al48Ni36, with its lowest 48 atoms held, in a cell of 1.00 nm² by 25 Å, with a dipole correction. Its k-mesh is 2×2 shifted for structures and 3×3 shifted for energies, which are extrapolated from a Gaussian smearing of 0.2 eV. Each energy had a search for lower electronic states. rev-vdW-DF2's also tested for a magnet, and the other methods have spin only where it found one. Reactants and products are each at their lowest found, and apart, from runs that aren't among those timed here.", "search": "The learned potential PET-MAD began 36 scans and 80 guesses with the bonds half made, and refined the lowest.", "known_errors": ["Against 9 binding energies of H, O and small molecules on Ru, Rh and Ir, derived from measurements, the mean absolute error was 0.33 eV (29% of the mean size) in rev-vdW-DF2, 0.49 (43%) in r²SCAN+rVV10, 0.33 (29%) in optB88-vdW and 0.29 (25%) in RPBE. In rev-vdW-DF2, all of them were too strong. RPBE's error is mostly that of NH₃ and two alkanes, which it binds too weakly or not at all. In rev-vdW-DF2, 7 differences between them of over 0.2 eV (0.61 on average) were 25% off, and 100% had the right sign. So rev-vdW-DF2 missed our pass mark (0.2 eV and 25%, with differences under 50% off and 85% right in sign). Trends between faces are barely tested. No measured case had a halogen, a precursor or a large ligand, or was on Mo or a compound.", "In all 26 whole reactions that were checked against tabulated enthalpies (of metal halides, carbonyls and RuO₄), all four methods put the way from the gaseous precursor to the film too far uphill, by a mean 1.6 to 1.9 eV a molecule (47% to 57% of the mean size). Their spread doesn't show this error, and how it's shared among the steps is unknown.", "A random 162 steps were searched again on PET-MAD alone, about three times as hard and from another seed. In rev-vdW-DF2 its top was over 0.1 eV lower (about 14% of a typical barrier) in 24, and that much higher in 11. Only 10 of the lower ones were converged saddles that lead to the products, and those were at most 0.5 eV lower.", "As a test of the program alone, VASP made r²SCAN+rVV10 single points on the same structures for 1099 steps of smaller fragments without spin. Its barriers differed from our DFT code's by a mean 0.004 eV (0.6% of their mean size), and by at most 0.03."], "outcome": "Its barrier is unknown, which doesn't show that the step is slow. The search with the potential found no path from these reactants to these products.", "reaction_energy_eV": {"rev-vdW-DF2": 1.95, "r²SCAN+rVV10": 2.12, "optB88-vdW": 2.04, "RPBE": 2.09, "range": "0.17 eV, 8% of their mean size (0.17 eV without RPBE)", "signs": "agree"}, "run_times": ["a search for a fragment's poses with the learned potential PET-MAD (86 atoms): 115 s on 16 vCPUs (AMD EPYC).", "a search for a step's saddles with the learned potential PET-MAD (87 atoms): 759 s on 16 vCPUs (AMD EPYC)."]}